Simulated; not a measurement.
{"formula": "TlLaW2O8", "space_group": "C2/m", "property": "electric field gradients and quadrupole couplings", "method": {"name": "r²SCAN", "program": "dft", "known_error": "In our tests on 74 crystals, 83 quadrupole couplings of various elements lay typically 10% from the measured ones, and within 25% four times in five, though small ones can be far off."}, "notes": ["The gradients are for atoms at rest. Vzz is the tensor's principal value of largest size. A coupling is the size of eQVzz/h, for the isotope's tabulated quadrupole moment Q (Stone, IAEA, INDC(NDS)-0833, 2021). A site's number counts its element's sites in the structure's order.", "Spin–orbit coupling is left out, which can move the gradients at and beside Tl and W. In our tests it moved some heavy elements' by next to nothing, and Bi's in Bi₂Se₃ by over half.", "The remaining notes are on the crystal's structure and ground state.", "In a wide-gap oxide of Ti, V, Nb, Ta, Mo or W, the gap in r²SCAN is typically 0 to 15% below the measured edge of absorption, by our tests."], "caution": "Some of these results are doubtful; see the notes after them.", "values": {"sites": {"Tl": {"Vzz_1e21_V_per_m2": -9.16, "asymmetry": 0.39}, "La": {"Vzz_1e21_V_per_m2": 6.08, "asymmetry": 0.93, "Vzz_axis": "at 69° to its shortest bond (to O)", "isotope": "139La", "quadrupole_coupling_size_MHz": 30.3, "highest_NQR_line_MHz": 5.89}, "W1": {"Vzz_1e21_V_per_m2": 22.2, "asymmetry": 0.82}, "W2": {"Vzz_1e21_V_per_m2": 13.6, "asymmetry": 0.82}, "O1": {"Vzz_1e21_V_per_m2": -2.92, "asymmetry": 0.79, "isotope": "17O", "quadrupole_coupling_size_MHz": 1.81, "highest_NQR_line_MHz": 0.495}, "O2": {"Vzz_1e21_V_per_m2": -2.84, "asymmetry": 0.05, "isotope": "17O", "quadrupole_coupling_size_MHz": 1.76, "highest_NQR_line_MHz": 0.526}, "O3": {"Vzz_1e21_V_per_m2": -0.56, "asymmetry": 0.27, "isotope": "17O", "quadrupole_coupling_size_MHz": 0.347, "highest_NQR_line_MHz": 0.103}, "O4": {"Vzz_1e21_V_per_m2": 1.2, "asymmetry": 1.0, "isotope": "17O", "quadrupole_coupling_size_MHz": 0.741, "highest_NQR_line_MHz": 0.196}, "O5": {"Vzz_1e21_V_per_m2": -3.19, "asymmetry": 0.68, "isotope": "17O", "quadrupole_coupling_size_MHz": 1.97, "highest_NQR_line_MHz": 0.55}}}, "structure": {"cell": {"a": 10.297, "b": 11.002, "c": 7.673, "beta": 125.9}, "sites": [["Tl", "4i", 0.1867, 0, 0.5295], ["La", "4g", 0, 0.1968, 0], ["W", "4h", 0, 0.3365, 0.5], ["W", "4i", 0.3032, 0, 0.0664], ["O", "4i", 0.0834, 0, 0.91], ["O", "4i", 0.4825, 0, 0.6534], ["O", "8j", 0.0449, 0.2396, 0.3575], ["O", "8j", 0.1657, 0.3745, 0.0514], ["O", "8j", 0.2155, 0.3754, 0.7311]], "relaxed_in": "r²SCAN", "starting_structure": "a guess, made by putting other elements into another crystal's structure, and relaxing or resizing it with learned potentials"}, "ground_state": {"method": "r²SCAN", "program": "dft", "energy_above_hull_meV_per_atom": 0, "magnetic_order": "none"}, "notes_on_the_results": {"notes": ["We haven't compared a gradient at Tl, W1 and W2 with measurement, so the known error doesn't cover it.", "Where the asymmetry is near 1, Vzz's sign and axis say little."]}, "run_times": {"this_property": ["r²SCAN single point with electric field gradients (24 atoms, 120 k-points): 16 s on 16 vCPUs (Intel Xeon)."]}}